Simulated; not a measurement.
{"material": "amorphous SiO₂/largely crystalline HfO₂ with an oxide layer of 50% Ac and 50% Hg", "family": "dipole layers between amorphous silica and largely crystalline hafnia", "design": {"dopant": "Hg", "codopant": "Ac", "share": 50}, "added_cations_1e14_per_cm2": {"Ac": 3.63, "Hg": 3.63}, "method": "Learned potentials made this structure. NEP89 quenched the two films, and PET-MAD relaxed them, and then, with every mass set to 25 u, melted the middle of the stack at 5000 K, held it at 3200 K for 4.5 ps, cooled it to 1400 K in 9 ps and then to 100 K, and relaxed it. r²SCAN at 500 eV (PAW, Γ point, dipole correction) then relaxed it for up to 12 steps, towards 0.12 eV/Å. Atoms tagged 0 stayed where the potentials put them, and those tagged 2 moved as one body. The undoped stacks' and crystalline oxides' values were calculated beforehand in the DFT code, with the same PAW files. A threshold shift is the vacuum step of a blank, which is the same stack with a layer of HfO₂, less this stack's.", "check_against_measurements": "This method missed its check: for six elements, differences between mean shifts were 0.32 V off, where 0.25 was allowed and predicting no change gives 0.44. That supports a large change's direction, and not its size. The other quantities are unchecked. No measured shift was compared for Ac. No measured shift was compared for Hg.", "limits": "There is no silicon channel, gate metal or fixed charge, and the layer was put at the interface by hand. The potentials have no explicit long-range electrostatics. PET-MAD's energies favour large dipoles more than r²SCAN's do, so it probably exaggerates differences between layers. The slab's free faces can set its gap. The melt's height is fixed by an assumed volume for each oxide, which the added thickness mostly repeats.", "note": "This is one small glass. Its step scatters from glass to glass by 0.6 to 1.2 V, depending on the layer, so only the mean of many is a prediction. A state's shares are as the DFT code divides it among the atoms, and another division would give other shares.", "zero_of_the_shifts": "The blank only adds HfO₂ to HfO₂, which should shift nothing, yet its vacuum step lies 0.26 ± 0.05 V from that of the stack with no layer, for an unknown cause. So the zero of these shifts is unsure by about that much, and those from the blank were mostly more negative than the measured ones.", "left_out_of_the_mean_because": "the gap was under 0.2 eV", "r2SCAN": {"vacuum_step_hafnia_less_silica_eV": -0.902, "slab_gap_eV": 0.009, "highest_filled_state_shares": {"Si": 0.0, "O": 0.85, "Hf": 0.03, "Hg": 0.12, "Ac": 0.0}, "lowest_empty_state_shares": {"Si": 0.01, "O": 0.59, "Hf": 0.01, "Hg": 0.38, "Ac": 0.0}, "threshold_shift_V": -1.403, "largest_force_left_eV_per_angstrom": 0.349, "dopants": {"Ac": {"effective_coordination_number": 5.59, "oxygen_bond_angstrom": 2.526, "share_of_its_oxygens_on_Si": 0.39, "share_of_its_oxygens_on_Hf": 0.72}, "Hg": {"effective_coordination_number": 1.98, "oxygen_bond_angstrom": 2.135, "share_of_its_oxygens_on_Si": 0.71, "share_of_its_oxygens_on_Hf": 0.43}}, "Si_O_Si_bridges": 40, "oxygens_on_one_Si": 16, "O_O_bonds": 0}, "structure_from_the_learned_potentials": {"cell_angstrom": [10.5, 10.5, 29.0], "elements": "Si O Si Si Si O O Si O O Si O O O O O Si O Si O O O O Si O Si Si O O O O Si O O O Si Si Si O O O Si Si Si Si O Si O O O O O O Si O O Si O O O O O O O O O Si O O Si O O Hf Hf O O O O Hf O Hf O O O O O O O Hf O O O O Hf Hf O O O Hf Hf O O Hf Hf O O O Hf O O O O O O O Hf Hf O Hf O O O O O O O O Hf O Hf O Hf Hf O O Hf O Hf O Hf O Hf Hf O Hg O O Hg Ac Hg O O Ac O O Ac O O O Hg Ac O", "tags": "000101000001100001110101011000110100001110110110101011000011010011101011212221211122111211212222122122212211221122212211112211121211211221221111111111111111111111", "positions_angstrom": [[4.517, 4.554, 6.005], [3.075, 4.313, 6.698], [4.161, 9.939, 6.022], [8.652, 8.002, 12.216], [8.043, 7.101, 6.088], [4.234, 0.617, 10.052], [4.951, 3.144, 5.348], [3.866, 0.668, 8.503], [1.1, 3.578, 8.365], [8.564, 9.489, 8.453], [5.426, 1.963, 6.365], [0.068, 1.144, 12.598], [7.538, 1.94, 11.627], [9.339, 2.092, 8.093], [1.422, 2.11, 6.258], [8.844, 5.83, 5.491], [1.598, 0.598, 6.838], [4.335, 0.465, 12.691], [3.71, 10.314, 11.378], [8.618, 9.208, 11.11], [9.036, 8.365, 6.15], [4.669, 1.396, 15.748], [6.899, 2.22, 6.931], [0.546, 6.022, 16.381], [2.257, 0.732, 8.317], [6.382, 5.977, 11.097], [9.568, 9.48, 9.827], [7.51, 6.721, 7.585], [4.508, 1.939, 7.719], [8.569, 0.456, 6.196], [2.26, 7.281, 11.715], [0.804, 7.206, 10.917], [5.689, 4.797, 7.112], [7.333, 1.687, 16.413], [2.621, 10.382, 5.802], [6.006, 6.187, 7.884], [9.541, 4.578, 6.206], [8.461, 1.982, 6.712], [4.938, 6.313, 11.872], [5.971, 6.072, 9.508], [0.254, 8.321, 9.832], [9.264, 9.726, 6.986], [5.818, 1.327, 16.886], [10.383, 2.504, 13.521], [1.624, 3.633, 6.812], [10.367, 0.367, 10.103], [0.939, 0.875, 11.236], [5.227, 0.574, 5.55], [7.459, 7.034, 11.691], [0.638, 4.596, 5.947], [7.155, 4.544, 11.36], [5.017, 7.252, 7.163], [10.194, 7.348, 12.139], [3.853, 7.558, 12.127], [9.304, 4.631, 7.84], [4.519, 5.859, 5.014], [5.155, 7.275, 5.537], [0.322, 10.137, 7.031], [8.638, 8.52, 13.72], [4.28, 8.797, 11.173], [6.736, 7.377, 5.153], [5.724, 5.06, 18.756], [4.384, 8.617, 5.115], [4.37, 9.854, 7.661], [0.788, 5.798, 10.182], [9.408, 3.482, 10.237], [8.308, 3.348, 11.498], [8.979, 3.137, 5.69], [3.868, 7.998, 13.687], [10.008, 3.449, 8.725], [5.455, 2.506, 18.053], [9.806, 2.046, 14.936], [3.675, 3.038, 22.466], [1.845, 6.957, 19.744], [8.918, 1.627, 21.981], [3.677, 1.665, 23.94], [1.928, 4.156, 22.164], [0.301, 5.617, 20.213], [0.176, 3.041, 22.461], [9.088, 8.076, 18.286], [5.59, 1.348, 19.897], [0.13, 2.841, 20.333], [5.423, 1.627, 21.98], [3.673, 6.925, 23.911], [7.131, 0.243, 20.267], [1.972, 3.263, 18.53], [1.782, 6.451, 15.393], [1.93, 9.412, 22.152], [5.314, 6.715, 19.802], [9.314, 3.525, 12.781], [7.175, 4.486, 23.985], [0.153, 0.283, 20.141], [3.672, 4.483, 23.986], [0.178, 8.295, 22.432], [5.423, 5.634, 23.55], [8.924, 4.152, 22.169], [9.228, 2.722, 18.193], [3.681, 9.721, 23.97], [8.928, 0.371, 23.558], [0.02, 9.508, 18.534], [5.423, 4.153, 22.174], [0.177, 4.486, 23.979], [7.178, 8.292, 22.436], [3.933, 3.954, 18.635], [0.174, 6.925, 23.904], [5.421, 6.88, 21.958], [3.541, 0.437, 19.495], [9.025, 6.858, 19.831], [5.432, 9.41, 22.155], [1.928, 6.885, 21.954], [1.3, 3.303, 13.621], [2.177, 10.418, 14.521], [7.172, 1.667, 23.942], [0.18, 9.723, 23.97], [0.177, 1.666, 23.931], [8.77, 1.43, 19.896], [3.679, 8.293, 22.434], [7.172, 6.926, 23.913], [9.637, 1.266, 16.754], [3.717, 8.116, 20.251], [0.012, 4.482, 16.547], [0.901, 0.902, 17.834], [8.919, 6.882, 21.955], [7.182, 9.722, 23.976], [7.144, 2.759, 20.309], [3.849, 2.816, 20.327], [0.172, 8.161, 20.287], [1.927, 5.634, 23.543], [7.132, 7.515, 20.275], [7.173, 3.039, 22.467], [8.797, 0.182, 18.282], [4.106, 10.296, 14.632], [8.925, 5.633, 23.545], [3.407, 5.63, 19.632], [6.284, 9.907, 14.621], [5.43, 0.371, 23.559], [1.931, 1.629, 21.979], [0.126, 4.251, 18.709], [8.928, 9.41, 22.153], [1.931, 0.371, 23.556], [5.111, 7.704, 18.09], [1.752, 1.547, 19.708], [3.89, 9.305, 18.3], [1.934, 8.628, 18.364], [2.451, 3.602, 15.252], [9.865, 7.01, 15.907], [2.065, 10.193, 11.45], [7.036, 0.658, 13.176], [4.253, 6.728, 15.827], [4.427, 3.404, 10.699], [5.634, 0.044, 17.901], [3.845, 9.083, 16.291], [7.792, 8.413, 16.135], [8.756, 5.274, 18.694], [3.777, 4.357, 16.601], [0.732, 8.678, 14.434], [10.005, 9.804, 16.239], [1.15, 6.119, 17.942], [6.619, 6.293, 15.928], [1.561, 4.14, 11.027], [7.377, 4.331, 17.098], [1.819, 2.142, 10.852]]}, "structure_after_r2SCAN": {"cell_angstrom": [10.5, 10.5, 29.0], "elements": "Si O Si Si Si O O Si O O Si O O O O O Si O Si O O O O Si O Si Si O O O O Si O O O Si Si Si O O O Si Si Si Si O Si O O O O O O Si O O Si O O O O O O O O O Si O O Si O O Hf Hf O O O O Hf O Hf O O O O O O O Hf O O O O Hf Hf O O O Hf Hf O O Hf Hf O O O Hf O O O O O O O Hf Hf O Hf O O O O O O O O Hf O Hf O Hf Hf O O Hf O Hf O Hf O Hf Hf O Hg O O Hg Ac Hg O O Ac O O Ac O O O Hg Ac O", "tags": "000101000001100001110101011000110100001110110110101011000011010011101011212221211122111211212222122122212211221122212211112211121211211221221111111111111111111111", "positions_angstrom": [[4.517, 4.554, 6.005], [3.075, 4.313, 6.698], [4.161, 9.939, 6.022], [8.648, 7.951, 12.132], [8.043, 7.101, 6.088], [4.271, 0.634, 10.035], [4.951, 3.144, 5.348], [3.866, 0.668, 8.503], [1.1, 3.578, 8.365], [8.564, 9.489, 8.453], [5.426, 1.963, 6.365], [0.022, 1.174, 12.471], [7.54, 1.857, 11.496], [9.339, 2.092, 8.093], [1.422, 2.11, 6.258], [8.844, 5.83, 5.491], [1.598, 0.598, 6.838], [4.322, 0.508, 12.593], [3.704, 10.28, 11.286], [8.631, 9.176, 11.052], [9.036, 8.365, 6.15], [4.548, 1.268, 15.638], [6.899, 2.22, 6.931], [0.481, 5.897, 16.214], [2.257, 0.732, 8.317], [6.342, 5.93, 11.066], [9.584, 9.491, 9.786], [7.51, 6.721, 7.585], [4.508, 1.939, 7.719], [8.569, 0.456, 6.196], [2.254, 7.275, 11.586], [0.794, 7.191, 10.81], [5.689, 4.797, 7.112], [7.195, 1.532, 16.301], [2.621, 10.382, 5.802], [6.006, 6.187, 7.884], [9.541, 4.578, 6.206], [8.461, 1.982, 6.712], [4.884, 6.26, 11.825], [5.927, 6.067, 9.495], [0.266, 8.327, 9.752], [9.264, 9.726, 6.986], [5.681, 1.236, 16.79], [10.243, 2.479, 13.442], [1.624, 3.633, 6.812], [10.394, 0.38, 10.036], [0.956, 0.882, 11.176], [5.227, 0.574, 5.55], [7.44, 6.972, 11.65], [0.638, 4.596, 5.947], [7.036, 4.462, 11.3], [5.017, 7.252, 7.163], [10.179, 7.276, 12.025], [3.821, 7.521, 12.056], [9.304, 4.631, 7.84], [4.519, 5.859, 5.014], [5.155, 7.275, 5.537], [0.322, 10.137, 7.031], [8.656, 8.496, 13.622], [4.313, 8.781, 11.15], [6.736, 7.377, 5.153], [5.585, 5.03, 18.559], [4.384, 8.617, 5.115], [4.37, 9.854, 7.661], [0.799, 5.786, 10.062], [9.401, 3.495, 10.232], [8.225, 3.305, 11.429], [8.979, 3.137, 5.69], [3.773, 7.975, 13.606], [10.008, 3.449, 8.725], [5.312, 2.44, 17.912], [9.628, 1.934, 14.801], [3.527, 2.984, 22.302], [1.699, 6.876, 19.604], [8.77, 1.574, 21.816], [3.529, 1.612, 23.776], [1.78, 4.102, 21.999], [0.168, 5.548, 20.051], [0.028, 2.988, 22.297], [8.976, 7.983, 18.127], [5.329, 1.29, 19.728], [-0.032, 2.78, 20.161], [5.276, 1.574, 21.816], [3.525, 6.872, 23.747], [6.991, 0.29, 20.128], [1.851, 3.211, 18.408], [1.732, 6.251, 15.224], [1.782, 9.359, 21.988], [5.191, 6.673, 19.636], [9.158, 3.513, 12.75], [7.028, 4.433, 23.82], [0.013, 0.223, 20.008], [3.524, 4.43, 23.822], [0.031, 8.242, 22.268], [5.276, 5.58, 23.385], [8.776, 4.099, 22.005], [9.103, 2.644, 18.022], [3.533, 9.668, 23.806], [8.78, 0.318, 23.393], [-0.108, 9.41, 18.394], [5.275, 4.1, 22.01], [0.03, 4.433, 23.814], [7.03, 8.239, 22.272], [3.8, 3.927, 18.491], [0.027, 6.872, 23.74], [5.273, 6.827, 21.794], [3.378, 0.353, 19.397], [8.883, 6.777, 19.675], [5.285, 9.357, 21.99], [1.78, 6.832, 21.789], [1.126, 3.336, 13.541], [2.146, 10.423, 14.222], [7.025, 1.614, 23.777], [0.032, 9.67, 23.806], [0.029, 1.613, 23.767], [8.71, 1.398, 19.722], [3.532, 8.24, 22.269], [7.025, 6.873, 23.748], [9.504, 1.158, 16.624], [3.584, 8.066, 20.078], [-0.045, 4.351, 16.374], [0.78, 0.849, 17.727], [8.772, 6.829, 21.79], [7.034, 9.669, 23.811], [6.99, 2.655, 20.141], [3.751, 2.752, 20.151], [0.027, 8.09, 20.13], [1.779, 5.58, 23.378], [6.997, 7.481, 20.106], [7.025, 2.986, 22.303], [8.66, 0.094, 18.17], [4.016, 10.118, 14.586], [8.777, 5.58, 23.38], [3.285, 5.582, 19.5], [6.146, 9.795, 14.334], [5.282, 0.318, 23.394], [1.783, 1.576, 21.814], [-0.009, 4.19, 18.544], [8.78, 9.357, 21.988], [1.783, 0.318, 23.392], [5.008, 7.68, 17.933], [1.612, 1.491, 19.556], [3.713, 9.213, 18.199], [1.781, 8.537, 18.224], [2.338, 3.559, 15.137], [9.826, 6.909, 15.751], [2.072, 10.183, 11.328], [6.999, 0.557, 12.993], [4.223, 6.593, 15.738], [3.927, 2.799, 12.648], [5.442, -0.023, 17.825], [3.594, 8.99, 16.176], [7.757, 8.292, 15.979], [8.631, 5.195, 18.526], [3.7, 4.246, 16.457], [0.735, 8.542, 14.353], [9.963, 9.718, 16.159], [1.046, 6.02, 17.783], [6.559, 6.178, 15.729], [1.47, 4.137, 10.976], [7.268, 4.195, 16.899], [1.909, 2.164, 10.903]]}, "run_times": ["melt and quench of 2 cells with the learned potential PET-MAD, 64 runs (162 atoms): 2,187 to 12,971 s each on 4 vCPUs (AMD EPYC, Intel Xeon).", "r²SCAN relaxation, 117 runs (162 atoms): 395 to 4,771 s each on 16 vCPUs (AMD EPYC, Intel Xeon).", "HSE06 single point (162 atoms): 1,364 s on 16 vCPUs (AMD EPYC)."]}